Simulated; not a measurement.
{"fragment": "Ru(acac)", "formula": "RuC5H7O2", "abbreviations": {"acac": "acetylacetonate, C5H7O2"}, "face": "Ru(10-15)", "about": "Part of a network of reactions for the thermal atomic layer deposition of Ru on itself. The slab was cut from the crystal at rev-vdW-DF2's lattice (a = 2.711, c = 4.276 Å), and is 7.2 Å thick, with its lowest 50% of atoms held. It has narrow (0001) terraces, between steps of both close-packed sorts. In rev-vdW-DF2's tests of this slab with Cl, CO and an adatom, a finer k-mesh than the energies' moved an energy of adsorption by up to 0.01 eV (0.6%), a wider cell (where the site was the same) by 0.01 eV (0.6%), and more held layers by 0.13 eV (7.0%), where the percentages are of those energies' mean size.", "method": "Plane-wave PAW DFT. rev-vdW-DF2 made the structures and vibrations, from starts that learned potentials proposed, and r²SCAN+rVV10, optB88-vdW and RPBE are single points on those structures. optB88-vdW is close kin to rev-vdW-DF2, so their agreement shows little, and RPBE has no dispersion, so it binds large fragments too weakly. A star marks what is adsorbed. Each fragment is alone in its cell on a clean face, where a film that grows is crowded and rough. Energies are electronic, with no zero-point energy unless they say so. The slab is Ru80, with its lowest 40 atoms held, in a cell of 1.35 nm² by 25 Å, with a dipole correction. Its k-mesh is 2×2 shifted for structures and 3×3 for energies, which are extrapolated from a Gaussian smearing of 0.2 eV. Each energy had a search for lower electronic states. rev-vdW-DF2's also tested for a magnet, and the other methods have spin only where it found one. Free molecules and solids were relaxed in rev-vdW-DF2 too, in cells and meshes of their own, and each method has one cutoff for them and the slab. Atoms count as bonded within 1.22 times the sum of their covalent radii plus 0.1 Å, and hollows of different stacking aren't told apart. Wavenumbers are with the slab held still, so by the reduced mass the stretch of a bond to one of its atoms is too low, by up to about half where that atom is much the lighter.", "search": "The learned potential PET-MAD relaxed 112 starts, which were made by docking it at random sites. It then tried 96 changes to the lowest. Another learned potential relaxed 144 more starts. DFT relaxed 5 of the proposed structures.", "known_errors": ["Against 9 binding energies of H, O and small molecules on Ru, Rh and Ir, derived from measurements, the mean absolute error was 0.33 eV (29% of the mean size) in rev-vdW-DF2, 0.49 (43%) in r²SCAN+rVV10, 0.33 (29%) in optB88-vdW and 0.29 (25%) in RPBE. In rev-vdW-DF2, all of them were too strong. RPBE's error is mostly that of NH₃ and two alkanes, which it binds too weakly or not at all. In rev-vdW-DF2, 7 differences between them of over 0.2 eV (0.61 on average) were 25% off, and 100% had the right sign. So rev-vdW-DF2 missed our pass mark (0.2 eV and 25%, with differences under 50% off and 85% right in sign). Trends between faces are barely tested. No measured case had a halogen, a precursor or a large ligand, or was on Mo or a compound.", "In all 26 whole reactions that were checked against tabulated enthalpies (of metal halides, carbonyls and RuO₄), all four methods put the way from the gaseous precursor to the film too far uphill, by a mean 1.6 to 1.9 eV a molecule (47% to 57% of the mean size). Their spread doesn't show this error, and how it's shared among the steps is unknown.", "A random 75 early fragments were searched again, about three times as hard and from another seed. In rev-vdW-DF2 that found a state over 0.1 eV lower (3% of a mean formation energy) in 6 of them, by at most 0.8 eV. The larger ones among them had had about 50 to 65 starts on PET-MAD, where later ones have 112."], "first_starts_that_became_something_else_on_PET-MAD": {"Ru* + acac*": 3, "RuH(CH3C(O)CC(CH3)O)*": 3, "Ru(CH3C(O)CC(CH3)O)* + H*": 2}, "formation_energy_eV": {"reaction": "Ru(solid) + 5 CH4(g) + 2 H2O(g) → Ru(acac)* + 8.5 H2(g)", "rev-vdW-DF2": 3.43, "r²SCAN+rVV10": 3.73, "optB88-vdW": 3.26, "RPBE": 5.77, "range": "2.51 eV, 62% of their mean size (0.47 eV without RPBE)", "signs": "agree"}, "in_rev-vdW-DF2": {"bonded": "Ru to 5 Ru; O to 1 Ru (×2); C to 1 Ru (×2)", "bonds_to_the_slab_Å": {"Ru1–Ru(s)": [2.49, 2.5, 2.52, 2.55, 2.72], "O7–Ru(s)": [2.25], "C8–Ru(s)": [2.24], "C10–Ru(s)": [2.25], "O15–Ru(s)": [1.96]}, "own_bonds_Å": {"C2–C6": 1.5, "Ru1–O7": 2.12, "C6–O7": 1.31, "C6–C8": 1.42, "C8–C10": 1.46, "C10–C11": 1.51, "C10–O15": 1.35}, "bader_charge_e": -0.66, "bader_charges_e": {"Ru1": 0.15, "C2": 0.0, "C6": 0.66, "O7": -1.1, "C8": -0.12, "C10": 0.51, "C11": 0.02, "O15": -1.0}, "work_function_eV": {"clean": 4.87, "with_it": 4.38}, "d_band_centre_of_the_bonded_atoms_when_clean_eV": -1.42, "largest_move_of_a_slab_atom_Å": 0.14, "wavenumbers_cm-1": "65 78 90 109 136 140 143 153 187 199 201 268 307 333 374 410 479 502 583 610 805 843 886 966 986 988 1001 1112 1200 1240 1319 1342 1345 1403 1404 1415 1420 1446 2907 2915 2956 2988 3020 3040 3067", "poses_and_their_eV_above_it_on_the_structures_mesh": [["Ru to 5 Ru; O to 1 Ru (×2); C to 1 Ru (×2)", 0.0], ["Ru to 5 Ru; O to 1 Ru; C to 1 Ru (×2)", 0.01], ["Ru to 5 Ru; C to 1 Ru (×2); O to 1 Ru", 0.11], ["Ru to 5 Ru; C to 1 Ru (×3); O to 2 Ru", 0.19]], "structure_Å": "Ru1 0.00 0.00 0.58; C2 -1.79 2.10 2.62; H3 -1.05 2.45 1.88; H4 -1.23 1.73 3.50; H5 -2.43 2.93 2.92; C6 -2.58 0.95 2.07; O7 -1.90 -0.03 1.52; C8 -3.99 0.89 2.24; H9 -4.42 1.74 2.77; C10 -4.87 -0.24 2.01; C11 -6.29 -0.12 2.54; H12 -6.68 0.91 2.43; H13 -6.29 -0.39 3.61; H14 -6.95 -0.81 2.01; O15 -4.40 -1.51 1.97; Ru(s) -0.31 1.38 -1.48; Ru(s) 0.01 -1.43 -1.47; Ru(s) -2.40 -0.28 -0.66; Ru(s) 1.88 1.53 -0.12; Ru(s) 2.18 -1.12 -0.12; Ru(s) -4.67 0.92 0.10; Ru(s) -4.40 -1.86 0.04"}, "run_times": ["a search for a fragment's poses with the learned potential PET-MAD (95 atoms): 835 s on 16 vCPUs (AMD EPYC).", "relaxations with a learned potential, and not DFT (95 atoms): 47 s on one shared H100.", "rev-vdW-DF2 relaxation of a slab, 6 runs (80 to 95 atoms): 45 to 904 s each on 16 vCPUs (AMD EPYC, Intel Xeon).", "rev-vdW-DF2 single point on a slab, with a search for lower electronic states, 4 runs (80 to 95 atoms): 31 to 518 s each on 16 vCPUs (AMD EPYC).", "r²SCAN+rVV10 single point on a slab, with a search for lower electronic states, 2 runs (80 to 95 atoms): 170 to 726 s each on 16 vCPUs (AMD EPYC, Intel Xeon).", "optB88-vdW single point on a slab, with a search for lower electronic states, 2 runs (80 to 95 atoms): 45 to 72 s each on 16 vCPUs (AMD EPYC).", "RPBE single point on a slab, with a search for lower electronic states, 2 runs (80 to 95 atoms): 39 to 67 s each on 16 vCPUs (AMD EPYC).", "rev-vdW-DF2 force constants of an adsorbate by finite differences in the DFT code, 3 runs (95 atoms): 781 to 1,420 s each on 16 vCPUs (AMD EPYC, Intel Xeon)."]}